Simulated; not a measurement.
{"formula": "Ba2NbF8", "space_group": "Cm", "property": "relaxed structure and formation energy", "method": {"name": "r²SCAN", "program": "dft", "known_error": "On oxides and halides in our tests, it missed measured formation enthalpies by 0.07 eV per atom and volumes by 1% on average. Its competing phases and elements may have used any of our builds. Put on one zero, their energies agreed within 0.13 meV per atom in nine of ten, but about one magnetic run in fifty ended in another state."}, "notes": ["The hull is built from a list of measured and predicted phases of these elements, in the same method. Most of those were relaxed by a learned potential and then loosely by DFT, which in a few left the potential's cell as it was.", "In our tests the cohesive energies of 22 transition metals missed by 0.4 eV per atom on average, and a compound carries its elements' errors in proportion.", "A label such as F1 counts that element's sites, in the structure's order.", "The formation energy is relative to bcc Ba, bcc Nb and F₂ molecules.", "Our list of phases has no other structure of this formula, so none was compared.", "Its gap is called direct or indirect in the zone of the magnetic cell, which is twice as large as the crystal's primitive cell and folds its bands.", "r²SCAN can choose the wrong magnetic order, or give one to a crystal that really has none."], "caution": "Some of these results are doubtful; see the notes after them.", "values": {"formation_energy_eV_per_atom": -3.8, "energy_above_hull_meV_per_atom": 55, "cohesive_energy_eV_per_atom": 5.39, "band_gap_eV": 0.75, "gap_is_direct": false, "least_direct_gap_eV": 0.78, "density_g_per_cm3": 5.08, "volume_Å3_per_atom": 15.43, "magnetic_order": "antiferromagnetic", "kind_of_order_is_decided_in_this_method": true, "net_moment_μB_per_formula_unit": 0.0, "dimensions_of_bonding": 3, "is_polar": true, "nearest_neighbours_Å": {"Nb–F": 1.99, "Ba–F": 2.61}, "neighbours": {"Ba": "9 F at 2.61 to 2.83 Å [1 more F at 3.28 Å]", "Nb": "7 F at 1.99 to 2.22 Å", "F1, F3 and F4": "1 Nb at 1.99 to 2.03 Å and 2 Ba at 2.66 to 2.79 Å", "F2": "2 Nb at 2.14 and 2.22 Å (147° apart)", "F5": "4 Ba (1 at 2.61, 1 at 2.65 and 2 at 2.83 Å)"}, "shortest_distances_of_other_pairs_Å": {"Ba–Nb": 3.94}, "lowest_mixture_of_other_formulas": [{"formula": "Ba3NbF10", "space_group": "Cmcm", "share_of_atoms": 0.742, "formation_energy_eV_per_atom": -3.942, "structure_is_by_analogy": true}, {"formula": "BaNbF7", "space_group": "Pa-3", "share_of_atoms": 0.204, "formation_energy_eV_per_atom": -3.753, "structure_is_by_analogy": true}, {"formula": "Nb2F5", "space_group": "Im-3m", "share_of_atoms": 0.053, "formation_energy_eV_per_atom": -3.022, "structure_is_from": "the Materials Project"}], "energy_above_that_mixture_meV_per_atom": 55}, "structure": {"cell": {"a": 6.383, "b": 15.498, "c": 4.175, "beta": 124.74}, "sites": [["Ba", "4b", 0, 0.165, 0], ["Nb", "2a", 0.4882, 0, 0.0514], ["F", "2a", 0.1749, 0, 0.0623], ["F", "2a", 0.6073, 0, 0.6645], ["F", "4b", 0.2689, 0.4139, 0.3122], ["F", "4b", 0.2888, 0.1034, 0.7391], ["F", "4b", 0.5002, 0.2312, 0.4941]], "relaxed_in": "r²SCAN", "before_relaxation": {"source": "a calculated one from the Alexandria database", "space_group": "Cm", "cell": {"a": 6.453, "b": 16.141, "c": 4.186, "beta": 124.81}, "sites": [["Ba", "4b", 0, 0.1646, 0], ["Nb", "2a", 0.4827, 0, 0.0534], ["F", "2a", 0.1636, 0, 0.0458], ["F", "2a", 0.5904, 0, 0.6506], ["F", "4b", 0.2636, 0.414, 0.304], ["F", "4b", 0.2934, 0.1039, 0.7454], ["F", "4b", 0.499, 0.2339, 0.4942]]}}, "notes_on_the_results": {"notes": ["A learned potential took the relaxation's first steps, and DFT finished it. Its relaxation looked for no distortion of lower symmetry, except any that an order of spins or orbitals brings. A separate calculation of its harmonic phonons, in the same method, gave an imaginary mode. That may mean that the crystal would distort at 0 K, but in a metal or a magnet it can also be only an error of that calculation. These values are for the structure as given.", "Through its 9 F, Ba shares faces with 2 Ba, edges with 4 Ba and 1 Nb, and corners with 3 Ba and 3 Nb. Through its 7 F, Nb shares edges with 2 Ba, and corners with 6 Ba and 2 Nb.", "Without a U, the gap in r²SCAN of a compound with moments on an open d shell can be several times too narrow."]}, "run_times": {"relaxation_and_ground_state": ["The learned potential PET-MAD, first guess at the structure, which DFT may not use (11 atoms): 14 s on 4 vCPUs (AMD EPYC).", "r²SCAN single point, 8 runs (11 atoms): from 14 s (105 k-points, light settings) to 31 s (144 k-points, spin-polarised, light settings) on 4 vCPUs (AMD EPYC), summing to 3.1 min.", "r²SCAN single point, 8 runs (spin-polarised): from 11 s (22 atoms, 60 k-points, light settings) to 54 s (22 atoms, 144 k-points) on 16 vCPUs (AMD EPYC), summing to 2.7 min.", "r²SCAN relaxation (11 atoms, 105 k-points, spin-polarised, 7 steps): 20 s on 16 vCPUs (AMD EPYC).", "r²SCAN single point with band energies, 2 runs (22 atoms, 144 k-points, spin-polarised): 62 s (bands at 46 k-points) and 1.7 min (bands at 216 k-points) on 16 vCPUs (AMD EPYC).", "Together these used 1.8 vCPU-hours."]}}